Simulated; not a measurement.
{"formula": "Dy2SiO4Se", "space_group": "Pbcm", "property": "electric field gradients and quadrupole couplings", "method": {"name": "r²SCAN", "program": "our DFT code", "known_error": "In our tests on 74 crystals, 83 quadrupole couplings of various elements lay typically 10% from the measured ones, and within 25% four times in five, though small ones can be far off."}, "notes": ["The gradients are for atoms at rest. Vzz is the tensor's principal value of largest size. A coupling is the size of eQVzz/h, for the isotope's tabulated quadrupole moment Q (Stone, IAEA, INDC(NDS)-0833, 2021). A site's number counts its element's sites in the structure's order.", "Any hyperfine field from the 4f moments of Dy is left out.", "The remaining notes are on the crystal's structure and ground state.", "Dy is calculated as trivalent, with its 4f electrons held in the core, so their moment and levels are left out. Its PAW file is pslibrary's, regenerated with an added f projector that was set by agreement with VASP.", "The gap in r²SCAN is usually too narrow, but the 4f levels that are left out, above all Pr's and Tb's, can really lie inside a wide gap, and make the real one narrower still."], "caution": "Some of these results are doubtful; see the notes after them.", "structure": {"cell": {"a": 5.998, "b": 6.927, "c": 10.76}, "sites": [["Dy", "4c", 0.1079, 0.25, 0], ["Dy", "4d", 0.3687, 0.5292, 0.25], ["Si", "4c", 0.6124, 0.25, 0], ["O", "8e", 0.2245, 0.5691, 0.032], ["O", "8e", 0.4458, 0.2398, 0.6204], ["Se", "4d", 0.076, 0.8752, 0.25]], "relaxed_in": "r²SCAN", "starting_structure": "a calculated one from the Materials Project"}, "values": {"sites": {"Dy1": {"Vzz_1e21_V_per_m2": null}, "Dy2": {"Vzz_1e21_V_per_m2": null}, "Si": {"Vzz_1e21_V_per_m2": 2.34, "asymmetry": 0.14}, "O1": {"Vzz_1e21_V_per_m2": 4.34, "asymmetry": 0.14, "Vzz_axis": "towards a neighbouring Si", "isotope": "17O", "quadrupole_coupling_size_MHz": 2.68, "highest_NQR_line_MHz": 0.802}, "O2": {"Vzz_1e21_V_per_m2": 3.66, "asymmetry": 0.18, "Vzz_axis": "towards a neighbouring Si", "isotope": "17O", "quadrupole_coupling_size_MHz": 2.27, "highest_NQR_line_MHz": 0.676}, "Se": {"Vzz_1e21_V_per_m2": 4.43, "asymmetry": 0.84}}}, "ground_state": {"method": "r²SCAN", "program": "our DFT code", "energy_above_hull_meV_per_atom": 0, "magnetic_order_without_4f_moments": "none"}, "notes_on_the_results": {"notes": ["In 10²¹ V/m², Vzz comes out as +22.9 (asymmetry 0.25) at Dy1 and +15.8 (asymmetry 0.43) at Dy2. That isn't given as a value, since the 4f electrons are frozen as a round shell, which leaves out their own gradient.", "By Löwdin's projections, O1's p orbital along the axis of Vzz holds 1.63 electrons, and the two across it 1.73 each on average; O2's p orbital along the axis of Vzz holds 1.64 electrons, and the two across it 1.72 each on average. These counts move charge from anions to cations, so they compare only between sites with like neighbours, and to about 0.03 electron. In our tests an imbalance of under 0.2 electron followed the gradient poorly.", "Where the asymmetry is near 1, Vzz's sign and axis say little."]}, "run_times": {"this_property": ["Our DFT code, r²SCAN single point with electric field gradients (32 atoms, 90 k-points): 18 s on 16 vCPUs (AMD EPYC).", "Our DFT code, r²SCAN single point (32 atoms, 90 k-points): 20 s on 16 vCPUs (AMD EPYC).", "Together these used 10 vCPU-minutes."]}}